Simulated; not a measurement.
{"formula": "CeCu2Si2", "space_group": "I4/mmm", "property": "relaxed structure and ground state", "method": {"name": "vdW-DF2", "program": "VASP 6.6.1", "in_general": "The crystal is relaxed with density functional theory in VASP, a plane-wave PAW code, using vdW-DF2, a nonlocal van der Waals functional, with spin. DFT starts from a learned potential's guess (PET-MAD or PET-OMat) where that lies near the starting structure, and from the starting structure too where the guess goes far. A few collinear magnetic orders are tried wherever a moment survives, and the relaxation keeps the starting symmetry unless such an order lowers it. All this is at 0 K, for perfectly ordered crystals, without zero-point energy, spin–orbit coupling or a Hubbard U. VASP gives the energies, forces and stresses, and our own optimiser moves the atoms and the cell, with the stress corrected for the finite cutoff.", "caveats": ["A partly filled f shell can have several states, which VASP didn't search, so this one may not be the lowest. We haven't tested this functional against measurements on such crystals."]}, "notes": ["Ce's 4f electrons are in the valence. Functionals often place such levels poorly, and we haven't tested vdW-DF2 on them.", "A partly filled f shell can have several states, which VASP didn't search, so this one may not be the lowest. We haven't tested this functional against measurements on such crystals."], "caution": "Some of these results are doubtful; see the notes after them.", "structure": {"cell": {"a": 4.219, "c": 10.165}, "sites": [["Ce", "2a", 0, 0, 0], ["Cu", "4d", 0, 0.5, 0.25], ["Si", "4e", 0, 0, 0.3807]], "relaxed_in": "vdW-DF2", "starting_structure": "a measured one from the Crystallography Open Database", "before_relaxation": {"space_group": "I4/mmm", "cell": {"a": 4.092, "c": 9.91}, "sites": [["Ce", "2a", 0, 0, 0], ["Cu", "4d", 0, 0.5, 0.25], ["Si", "4e", 0, 0, 0.3794]]}}, "values": {"volume_Å3_per_atom": 18.1, "density_g_per_cm3": 5.93, "formation_energy_eV_per_atom": -0.413, "band_gap_eV": 0.0, "magnetic_order": "antiferromagnetic", "net_spin_moment_μB_per_formula_unit": 0.0, "largest_atomic_spin_moment_μB": 0.83}, "measured": ["Measured at 198 K: a = 4.092 Å and c = 9.910 Å (Cao et al., Crystal Growth & Design, 2011; COD 4500157). The relaxed volume is 9.0% larger. In the measured cell, the relaxed fractional coordinates put every atom within 0.02 Å of its measured place."], "notes_on_the_results": {"notes": ["Relaxed CeCu₂Si₂: space group I4/mmm, 5 atoms in the primitive cell, 18.10 Å³ per atom, 5.93 g/cm³", "Neighbours: Ce has 8 Si at 3.22 Å and 8 Cu at 3.30 Å. Cu has 4 Si at 2.49 Å, 4 Cu at 2.98 Å and 4 Ce at 3.30 Å. Si has 1 Si at 2.43 Å, 4 Cu at 2.49 Å and 4 Ce at 3.22 Å.", "Formation energy: −0.413 eV per atom, from fcc Ce (space group Fm-3m), fcc Cu (space group Fm-3m) and Si (space group Fd-3m).", "Magnetism: undecided, since the states that were compared may fill their orbitals differently. The results here are for the one that ends lowest, which is antiferromagnetic, with no net moment. Spins are opposed in half of the Ce–Ce pairs at 4.22 Å and in half at 5.89 Å. The spins form alternating (101) layers, 3.9 Å apart. The moments within atomic spheres, whose radii are about 0.4 of each atom's shortest bond and so grow with it, are Ce ±0.83 μB.", "This is the lowest state found from five collinear starts. On the structure relaxed from parallel spins, rougher runs with fewer k-points give the states these energies in meV per Ce, by the share of Ce–Ce pairs that are opposed: this order (half at 4.25 Å and half at 5.94 Å), −48; parallel, 0; none at 4.25 Å and all at 5.94 Å, +5.9; all at 4.25 Å and half at 5.94 Å, +11.9. With each relaxed and with the full k-points, this state lies 60 meV per Ce below parallel spins. The list leaves out the state without moments, which lies at +36.", "In our runs on such 4f spins, the parallel order and the best opposed one mostly lie within a few meV, so a difference this large probably comes from another filling of the 4f orbitals. It isn't counted as a coupling of the spins, and the order is in doubt.", "Band gap (vdW-DF2): none, so it is a metal. The density of states at the Fermi level, averaged over about 0.1 eV, is 0.68 per eV per atom."], "on_the_method": {"caveats": ["In our runs on such 4f spins, the parallel order and the best opposed one mostly lie within a few meV, so a difference this large probably comes from another filling of the 4f orbitals. It isn't counted as a coupling of the spins, and the order is in doubt."]}}, "run_times": {"this_calculation": ["VASP, vdW-DF2 single point, 9 runs: from 28 s (5 atoms, 75 k-points, spin-polarised, light settings) to 18 min (10 atoms, 128 k-points, spin-polarised, light settings) on 16 vCPUs, summing to 69 min.", "The learned potential PET-OMat, finite-difference Hessian to precondition DFT's relaxation, 4 runs: from 8 s to 9 s (both of those: 10 atoms) on 4 vCPUs (Intel Xeon), summing to 35 s.", "VASP, vdW-DF2 relaxation, 4 runs (spin-polarised): from 16 min (5 atoms, 200 k-points, 5 steps) to 60 min (10 atoms, 120 k-points, 6 steps) on 16 vCPUs, summing to 2.4 h.", "VASP, vdW-DF2 single point with band energies (10 atoms, 288 k-points, bands at 218 k-points, spin-polarised): 13 min on 16 vCPUs (Intel Xeon).", "Together these used 60 vCPU-hours."]}}